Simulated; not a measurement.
{"formula": "Hg2CrF2", "space_group": "P4/mbm", "property": "magnetic ground state among collinear orders", "method": {"name": "r²SCAN+rVV10", "program": "dft", "known_error": "On oxides and halides that come out as metals without a U in our tests, it told rightly whether a magnet has a net moment or is an antiferromagnet in 25 of 44, and gave moments to 32 of 38 that have no magnetic order. Its competing phases and elements may have used any of our builds. Put on one zero, their energies agreed within 0.13 meV per atom in nine of ten, but about one magnetic run in fifty ended in another state."}, "notes": ["The moments are spins alone, and a site's is that within a sphere whose radius is about 0.4 of its atom's shortest bond.", "The values with spin–orbit coupling rest on a further run, with no atom moved and the spins started along c. All the others leave it out.", "Plain r²SCAN's moments in the antiferromagnetic metals that we tested were about right where the measured ones are large, but 1 to 2 μB too high where those are about 2 μB or less. Plain r²SCAN also gives moments, small or large, to many metals that have no magnetic order.", "Without a U, r²SCAN+rVV10 can turn an insulating oxide or halide with moments into a metal.", "r²SCAN puts the magnetic metals Cr, Fe and Co too low in energy beside many of their compounds, so this crystal's energy above the hull may be too high."], "caution": "Some of these results are doubtful; see the notes after them.", "structure": {"cell": {"a": 5.546, "c": 5.919}, "sites": [["Hg", "4g", 0.1892, 0.6892, 0], ["Cr", "2b", 0, 0, 0.5], ["F", "4h", 0.2642, 0.7642, 0.5]], "relaxed_in": "r²SCAN+rVV10", "starting_structure": "a calculated one from the Alexandria database"}, "values": {"magnetic_order": "antiferromagnetic", "kind_of_order_is_decided_in_this_method": true, "net_moment_μB_per_formula_unit": 0.0, "site_moments_μB": {"Cr": [2.96, -2.96]}, "with_spin_orbit": {"sizes_of_spin_moments_μB": {"Cr": 2.96}}, "without_it_on_the_same_k_points": {"sizes_of_spin_moments_μB": {"Cr": 2.96}}, "list_of_orders": [{"order": "the ground state's order (spins opposed in all of the Cr–Cr pairs at 3.91 Å, none at 5.53 Å and all at 5.93 Å)", "energy_meV_per_magnetic_atom": -34}, {"order": "spins opposed in all of the Cr–Cr pairs at 3.91 Å, none at 5.53 Å and none at 5.93 Å", "energy_meV_per_magnetic_atom": -13.1}, {"order": "spins opposed in half of the Cr–Cr pairs at 3.91 Å, half at 5.53 Å and none at 5.93 Å", "energy_meV_per_magnetic_atom": -11.2}, {"order": "spins opposed in half of the Cr–Cr pairs at 3.91 Å, half at 5.53 Å and all at 5.93 Å", "energy_meV_per_magnetic_atom": -6.8}, {"order": "parallel spins", "energy_meV_per_magnetic_atom": 0}]}, "ground_state": {"method": "r²SCAN+rVV10", "program": "dft", "energy_above_hull_meV_per_atom": 177}, "notes_on_the_results": {"notes": ["By their coarse meshes of k-points, the list's energies can be several meV off.", "Spins are opposed in all of the Cr–Cr pairs at 3.92 Å and in none at 5.55 Å. The pairs that F bridges at over 140° are Cr–F–Cr at 3.92 Å (174°), all opposed.", "This is the lowest state found from 14 collinear starts. The list's distances and energies, per Cr, are from rougher runs with fewer k-points, on the structure relaxed from parallel spins. With the two compared states relaxed and with the full k-points, this state lies 41 meV per Cr below parallel spins. The list leaves out further states, from −5.3 up."]}}